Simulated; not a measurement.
{"formula": "Nd2Co2Al", "space_group": "Immm", "property": "magnetic ordering temperature, exchange couplings and magnons", "method": {"name": "r²SCAN linear response, with a classical Monte Carlo", "program": "Our DFT code and UppASD 6.0.2"}, "notes": ["These values belong to the calculated collinear order, which may well not be the real one, and another order would have others.", "The spins are turned slightly, with all the electrons free to relax, and the energy is mapped on E = −Σ J e·e over pairs of unit vectors, so a positive J favours parallel spins.", "The Curie–Weiss temperature is much rougher than an ordering temperature, and can have the wrong sign where couplings compete.", "A coupling's neighbours are the number of such pairs that an atom of its first site has, on average.", "The remaining notes are on the crystal's structure and ground state.", "Nd is calculated as trivalent, with its 4f electrons held in the core, so their moment and levels are left out. Its PAW file is pslibrary's, regenerated with an added f projector that was set by agreement with VASP.", "r²SCAN puts the magnetic metals Cr, Fe and Co too low in energy beside many of their compounds, so one that has been made can seem unstable, most of all where that element is among its competing phases.", "r²SCAN can give a metal moments that are too large, or that the real one lacks, and can choose the wrong order."], "caution": "Some of these results are doubtful; see the notes after them.", "values": {"curie_temperature_without_4f_moments_K": 345, "mean_field_temperature_without_4f_moments_K": 755, "curie_weiss_temperature_without_4f_moments_K": 755, "model_keeps_the_order": true, "magnon_bandwidth_meV": 641, "mean_spins_with_what_they_induce_μB": {"Co": 1.18}, "chief_couplings": [{"pair": "Co–Co", "distance_Å": 2.41, "neighbours": 1, "J_meV": 128.9}, {"pair": "Co–Co", "distance_Å": 2.75, "neighbours": 1, "J_meV": 28.5}, {"pair": "Co–Co", "distance_Å": 4.29, "neighbours": 2, "J_meV": -3.7}, {"pair": "Co–Co", "distance_Å": 4.92, "neighbours": 2, "J_meV": 1.3}, {"pair": "Co–Co", "distance_Å": 5.1, "neighbours": 2, "J_meV": 10.9}, {"pair": "Co–Co", "distance_Å": 5.73, "neighbours": 8, "J_meV": 0.9}]}, "structure": {"cell": {"a": 4.292, "b": 5.156, "c": 9.285}, "sites": [["Nd", "4i", 0, 0, 0.3069], ["Co", "4g", 0, 0.2666, 0], ["Al", "2b", 0, 0.5, 0.5]], "relaxed_in": "r²SCAN", "starting_structure": "a calculated one from the Materials Project"}, "ground_state": {"method": "r²SCAN", "program": "our DFT code", "energy_above_hull_meV_per_atom": 76, "magnetic_order_without_4f_moments": "ferromagnetic"}, "notes_on_the_results": {"notes": ["In this calculation it is a metal. The moment on Nd (0.17 μB) counts as induced, and not as a spin. Induced moments are by Hirshfeld's partitioning. The 4f spins of Nd are left out, since those electrons are held in the core. So these results are for the other spins alone. In the real crystal the 4f spins couple to those, which can change the order, its temperature and its magnons, most where the other spins' own couplings are weak.", "All of one atom's couplings add up to: Co +195 meV. The model fades them out between 12 and 24 Å, and each sum is of the faded ones, though the chief couplings are given whole.", "In the model this order is stable against every small turn, so no spiral, canting or other order lies lower.", "Moments this small change their size as they turn, which the model leaves out, so the temperatures may be wrong by a factor of two or more.", "The magnons are from linear spin-wave theory without anisotropy, and the stiffness D of ħω = Dq² is 444 meV Å², the geometric mean of three principal values that run from 190 to 810. That is an exchange stiffness A of 4.1 pJ/m. But the long waves depend too much on distant couplings for that to be given as a value. The higher magnons would be broadened by the electrons' spin flips. The model holds these small moments at a fixed size, so its magnons may be far off.", "The response is on a k-mesh of 864 points, with a smearing of 0.1 eV.", "A metal's distant couplings converge slowly. In our test on 142 metals of up to 16 atoms, by the force theorem, a k-mesh 1.5 times as fine, with the couplings faded out by 36 Å, changed the mean-field temperature by a median 1%. It changed those stiffnesses and magnon speeds that we would give as values by a median 3%, and one in ten by over 14%, and it reversed the order's stability against small turns in 9 of the metals."]}, "run_times": {"this_property": ["Our DFT code, r²SCAN single point (5 atoms, 147 k-points, spin-polarised, light settings): 8 s on 4 vCPUs (AMD EPYC).", "Our DFT code, r²SCAN single point with exchange couplings (5 atoms, 864 k-points, spin-polarised): 2.7 min on 8 vCPUs (Intel Xeon).", "UppASD, classical Heisenberg Monte Carlo temperature scan with the model's ground state and spin waves (2 spins and 1,132 couplings per cell, supercells of some thousands of spins): 3.9 min on 4 vCPUs (AMD EPYC).", "Together these used 38 vCPU-minutes."]}}